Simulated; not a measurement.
{"formula": "Zr2BrCl3", "space_group": "P-6m2", "property": "Bader charges", "method": {"name": "r²SCAN+rVV10, with Bader's analysis of the density", "program": "our DFT code", "known_error": "In our tests on over 100 crystals, our DFT code's and VASP's mean charges of an element differed by 0.01 e in the median, and by about 0.3 e at most, in perchlorates, where our DFT code's match a calculation with all the electrons."}, "notes": ["Sites are numbered by element in the order of the structure's list, and are given only where an element's atoms differ by 0.05 e or more.", "A Bader charge is not an oxidation state: in a salt it's usually smaller, and in an alloy it also counts how the atoms share the space.", "Our own script averages the atoms' charges, and gives any maximum of the density on a bond between two like atoms of a non-metal or metalloid to those atoms."], "caution": "The crystal's structure or ground state is in some doubt; see the notes after the results.", "structure": {"cell": {"a": 3.426, "c": 26.33}, "sites": [["Zr", "1a", 0, 0, 0], ["Zr", "1b", 0, 0, 0.5], ["Zr", "2h", "1/3", "2/3", 0.2445], ["Br", "2h", "1/3", "2/3", 0.4288], ["Cl", "2g", 0, 0, 0.1801], ["Cl", "2g", 0, 0, 0.309], ["Cl", "2h", "1/3", "2/3", 0.0645]], "relaxed_in": "r²SCAN+rVV10", "starting_structure": "a calculated one from the Alexandria database"}, "values": {"mean_charges_e": {"Zr": 1.42, "Br": -0.66, "Cl": -0.73}, "charges_of_unlike_sites_e": {"Zr1": 1.45, "Zr2": 1.32, "Zr3": 1.45}, "mean_basin_volumes_Å3": {"Zr": 15.9, "Br": 27.7, "Cl": 24.8}}, "ground_state": {"method": "r²SCAN+rVV10", "program": "our DFT code", "energy_above_hull_meV_per_atom": 8, "magnetic_order": "none"}, "notes_on_the_results": {"notes": ["The remaining notes are on the crystal's structure and ground state.", "The crystal's relaxation began in space group P3m1 with 12 atoms in the primitive cell, and ended within 0.03 Å of the higher symmetry of space group P-6m2.", "At its size, the gap in r²SCAN+rVV10 is typically 20 to 40% too narrow, by our tests, and can be under half the real one."]}, "run_times": {"this_property": ["Our DFT code, r²SCAN+rVV10 single point with Bader charges (12 atoms, 225 k-points): 74 s on 4 vCPUs (Intel Xeon)."]}}